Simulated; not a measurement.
{"formula": "CdZn4Se5", "space_group": "I-4m2", "property": "point defect", "of": {"defect": "Se on Cd's site"}, "method": {"name": "r²SCAN supercell at one k-point, searched from several starting structures in PBEsol, corrected for its size, and set against HSE06's band edges", "program": "VASP 6.6.1, with our DFT code for the band edges and the permittivity, and pydefect 0.10.1 for the correction", "known_error": "This sort of defect wasn't checked systematically, but donors' levels deeper than 0.1 eV were 0.4 eV from measured ones on average, and anion vacancies' 0.6 eV; formation energies were 0.5 eV off for Schottky and Frenkel pairs, nearly all in halides, and a like calculation of neutral oxygen vacancies was 0.8 eV off."}, "notes": ["Charges from +4 to −2 were calculated, in a supercell of 90 atoms whose images lie 12.2 Å apart. There, at one mean-value k-point, away from Γ, VASP relaxed 24 defect structures with PBEsol, and then, with r²SCAN, the best at each charge that the defect held. A relaxation stops, often at its first step in the second functional, once it is predicted to gain under 4 meV more in the first or 8 meV in the second, and that gain is counted. One that runs out of steps may have up to 50 meV left. The size correction (after Kumagai and Oba) uses a static permittivity of 9.6 to 9.8 by axis.", "The remaining notes are on the crystal's structure and ground state.", "The gap in r²SCAN is typically 20 to 30% too narrow, by our tests."], "caution": "Some of these results are doubtful; see the notes after them.", "structure": {"cell": {"a": 4.057, "c": 28.986}, "sites": [["Cd", "2a", 0, 0, 0], ["Zn", "4e", 0, 0, 0.2019], ["Zn", "4e", 0, 0, 0.3944], ["Se", "2c", 0, 0.5, 0.25], ["Se", "4f", 0, 0.5, 0.0578], ["Se", "4f", 0, 0.5, 0.6537]], "relaxed_in": "r²SCAN", "starting_structure": "a calculated one from the Materials Project"}, "values": {"host_band_gap_eV": 2.11, "stable_charges": [2, 1, 0, -1, -2], "transition_levels": [{"charges": "+2/+1", "above_valence_band_eV": 0.07, "below_conduction_band_eV": 2.04}, {"charges": "+1/0", "above_valence_band_eV": 0.49, "below_conduction_band_eV": 1.62}, {"charges": "0/-1", "above_valence_band_eV": 1.7, "below_conduction_band_eV": 0.41}, {"charges": "-1/-2", "above_valence_band_eV": 1.72, "below_conduction_band_eV": 0.39}], "formation_energy_with_fermi_level_at_valence_band_top_eV": {"+2": 0.84, "+1": 0.91, "0": 1.4, "-1": 3.1, "-2": 4.82}, "formation_energy_with_fermi_level_in_mid_gap_eV": 1.4, "growth_for_these_energies": {"favours_the_defect": "most", "chemical_potentials_from_elements_at_0_K_eV": {"Se": 0.0, "Cd": -1.53}, "in_equilibrium_with": ["the phases into which the crystal would decompose, in its place", "elemental Se", "solid CdSe from the Materials Project"]}, "opposite_growth": {"chemical_potentials_from_elements_at_0_K_eV": {"Se": -1.53, "Cd": 0.0}, "in_equilibrium_with": ["the phases into which the crystal would decompose, in its place", "elemental Cd", "solid CdSe from the Materials Project"], "adds_to_formation_energy_eV": 3.06}, "unpaired_electrons": {"+2": 0, "+1": 1, "0": 0, "-1": 1, "-2": 0}, "capture_of_a_carrier": {"charge_before": 1, "captures": "electron", "zero_phonon_line_eV": 1.62, "relaxation_energy_eV": 0.48, "mean_phonon_energy_meV": 19, "huang_rhys_factor": 25.3, "classical_barrier_to_nonradiative_capture_eV": 0.67, "emission_peak_if_radiative_eV": 1.14, "emission_width_at_300_K_eV": 0.38}}, "ground_state": {"method": "r²SCAN", "program": "our DFT code", "energy_above_hull_meV_per_atom": 9, "magnetic_order": "none"}, "notes_on_the_results": {"notes": ["Aligned by the mean electrostatic potential, HSE06's valence-band top lies 0.32 eV below r²SCAN's, and its conduction-band bottom 0.21 eV above r²SCAN's, whose gap is 1.59 eV with the supercell's settings. Unless it is said below, a deep level stays put while those edges move, so its depth changes by that edge's shift.", "At a charge of +2, it has 4 Se at 2.58 to 2.61 Å, where Cd had 4 Se at 2.63 Å. At a charge of +1, with one unpaired electron and 73% of the atoms' spin on two Se, it has 3 Se at 2.50 to 2.75 Å, where Cd had 4 Se at 2.63 Å (of which 1 Se is now 3.06 Å away), and lies 0.5 Å off the site. At a charge of 0, it has 3 Se at 2.48 to 2.77 Å, where Cd had 4 Se at 2.63 Å (of which 1 Se is now 3.43 Å away), and lies 0.9 Å off the site. At a charge of −1, with one unpaired electron and 52% of the atoms' spin on one Se, it has 3 Se at 2.45 to 2.95 Å and 1 Cd at 2.83 Å, where Cd had 4 Se at 2.63 Å (of which 1 Se is now 3.41 Å away), and lies 1.2 Å off the site. At a charge of −2, it has 2 Se at 2.41 to 2.89 Å and 1 Cd at 2.63 Å, where Cd had 4 Se at 2.63 Å (of which 2 Se are now 3.46 Å away), and lies 1.5 Å off the site, and one Se atom has moved 0.8 Å away from the defect's site.", "These energies put the crystal 9 meV per atom above its competing phases of other formulas, which is within the functional's error, so it is taken as level with them, which narrows the chemical potentials' range or fixes them.", "At a charge of +1 the defect can capture an electron from the conduction-band bottom, which frees 1.62 eV. The atoms then move, by 4.5 amu^½ Å in mass-weighted distance, and give 0.48 eV to phonons, so the emission peaks at 1.14 eV. Of that relaxation, 0.07 eV is the correction for the cell's size, mostly for the ions' polarisation beyond it. The motion and its forces are only those within the cell. By the forces that set off that motion, the phonons' mean energy is 19 meV, and so the Huang–Rhys factor is 25. That makes the band 0.23 eV wide at half its height in the cold, and 0.38 eV at 300 K. The two states' parabolas cross 0.67 eV up, which is the classical barrier to capture without light. Any error in HSE06's gap passes into these energies. Stiff modes rule the phonons' mean energy, so the Huang–Rhys factor is a lower bound. In our tests in GaN, this method's emission peaks were 0.15 to 0.9 eV too low.", "That near the valence-band top, and at so high a charge, (+2/+1) may not lie in the gap at all, given the error of the correction for the cell's size.", "The level (+2/+1) lies inside r²SCAN's own valence band, and would leave the gap if it moved with that edge to HSE06's. The charge −1 is stable by only 0.01 eV, which is within this method's error, so it may not be stable at all. Only the nearest neighbours are listed, so longer bonds may be left out.", "The remaining notes are on the crystal's structure and ground state.", "Learned potentials relaxed some other structures of this formula and put them higher, and DFT didn't calculate them, so one may still be lower."]}, "run_times": {"this_property": ["Our DFT code, r²SCAN single point (10 atoms, 49 k-points): 10 s on 4 vCPUs (AMD EPYC).", "Our DFT code, HSE06 single point with band energies (10 atoms, 49 k-points, bands at 1 k-point): 58 s on 16 vCPUs (AMD EPYC).", "Our DFT code, r²SCAN single point with band energies (10 atoms, 81 k-points, bands at 4 k-points): 14 s on 4 vCPUs (AMD EPYC).", "Our DFT code, r²SCAN DFPT Γ-point phonons, permittivity and Born charges with their ground state (10 atoms, 81 k-points, 200-point k-mesh for the density and further k-points of its own for the field's response): 99 s on 16 vCPUs (AMD EPYC).", "pydefect, finite-size charge corrections, 24 runs: 2 to 3 s each on 4 vCPUs, summing to 53 s.", "Its runs, timed or not, include those on the perfect crystal, and any on an element, but not those behind its hull of competing phases."]}}